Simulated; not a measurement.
{"material": "amorphous SiO₂/largely crystalline HfO₂ with an oxide layer of 50% Ac and 50% Hg", "family": "dipole layers between amorphous silica and largely crystalline hafnia", "design": {"dopant": "Hg", "codopant": "Ac", "share": 50}, "added_cations_1e14_per_cm2": {"Ac": 3.63, "Hg": 3.63}, "method": "Learned potentials made this structure. NEP89 quenched the two films, and PET-MAD relaxed them, and then, with every mass set to 25 u, melted the middle of the stack at 5000 K, held it at 3200 K for 4.5 ps, cooled it to 1400 K in 9 ps and then to 100 K, and relaxed it. r²SCAN at 500 eV (PAW, Γ point, dipole correction) then relaxed it for up to 12 steps, towards 0.12 eV/Å. Atoms tagged 0 stayed where the potentials put them, and those tagged 2 moved as one body. The undoped stacks' and crystalline oxides' values were calculated beforehand in the DFT code, with the same PAW files. A threshold shift is the vacuum step of a blank, which is the same stack with a layer of HfO₂, less this stack's.", "check_against_measurements": "This method missed its check: for six elements, differences between mean shifts were 0.32 V off, where 0.25 was allowed and predicting no change gives 0.44. That supports a large change's direction, and not its size. The other quantities are unchecked. No measured shift was compared for Ac. No measured shift was compared for Hg.", "limits": "There is no silicon channel, gate metal or fixed charge, and the layer was put at the interface by hand. The potentials have no explicit long-range electrostatics. PET-MAD's energies favour large dipoles more than r²SCAN's do, so it probably exaggerates differences between layers. The slab's free faces can set its gap. The melt's height is fixed by an assumed volume for each oxide, which the added thickness mostly repeats.", "note": "This is one small glass. Its step scatters from glass to glass by 0.6 to 1.2 V, depending on the layer, so only the mean of many is a prediction. A state's shares are as the DFT code divides it among the atoms, and another division would give other shares.", "zero_of_the_shifts": "The blank only adds HfO₂ to HfO₂, which should shift nothing, yet its vacuum step lies 0.26 ± 0.05 V from that of the stack with no layer, for an unknown cause. So the zero of these shifts is unsure by about that much, and those from the blank were mostly more negative than the measured ones.", "r2SCAN": {"vacuum_step_hafnia_less_silica_eV": -0.656, "slab_gap_eV": 2.168, "highest_filled_state_shares": {"Si": 0.0, "O": 0.92, "Hf": 0.04, "Ac": 0.04, "Hg": 0.0}, "lowest_empty_state_shares": {"Si": 0.01, "O": 0.45, "Hf": 0.05, "Ac": 0.01, "Hg": 0.48}, "threshold_shift_V": -0.737, "largest_force_left_eV_per_angstrom": 14.743, "dopants": {"Ac": {"effective_coordination_number": 6.3, "oxygen_bond_angstrom": 2.574, "share_of_its_oxygens_on_Si": 0.08, "share_of_its_oxygens_on_Hf": 0.92}, "Hg": {"effective_coordination_number": 1.57, "oxygen_bond_angstrom": 2.06, "share_of_its_oxygens_on_Si": 0.33, "share_of_its_oxygens_on_Hf": 0.67}}, "Si_O_Si_bridges": 46, "oxygens_on_one_Si": 4, "O_O_bonds": 1}, "structure_from_the_learned_potentials": {"cell_angstrom": [10.5, 10.5, 29.0], "elements": "Si O O O O O O O O O Si Si O Si O O O O O Si O O Si Si Si O O Si O O O O O Si Si Si Si O O O Si O Si O O Si O Si O O O O O O O Si Si O O Si O Si Si O O Si O O O O O Si Hf Hf O Hf Hf O O O Hf O Hf O O O O O O O O O O O Hf Hf O O O O O O O O O O O Hf O O O Hf O Hf Hf O Hf O O Hf O Hf Hf O O Hf O O Hf O O Hf Hf O Hf O O O Hf O Hf O O Hf O Ac O Hg O Hg Ac Hg O Ac Ac O O O O O O Hg", "tags": "010010000000111110100001100110100011110101010110101010110010011000011110111212122212222222211122112221121221121212111212122211122111212111121221111111111111111111", "positions_angstrom": [[1.001, 0.464, 6.017], [0.47, 9.074, 9.709], [0.733, 9.462, 5.39], [10.414, 1.648, 5.675], [2.91, 9.217, 12.134], [9.079, 9.995, 8.354], [3.467, 5.588, 7.229], [7.79, 6.24, 5.029], [2.524, 7.428, 5.404], [0.857, 7.606, 7.342], [3.625, 1.691, 6.48], [9.263, 5.832, 5.611], [9.526, 2.342, 11.964], [4.292, 9.765, 11.522], [8.804, 4.851, 11.984], [6.631, 2.51, 12.031], [1.393, 1.24, 18.347], [1.061, 4.887, 7.578], [1.261, 9.262, 14.193], [0.24, 6.236, 7.971], [2.949, 3.075, 6.967], [9.174, 3.035, 7.708], [0.988, 7.881, 5.739], [8.224, 5.763, 10.817], [2.703, 3.979, 11.104], [4.939, 6.402, 5.08], [7.831, 2.153, 5.651], [0.391, 1.708, 11.348], [0.599, 6.442, 9.548], [4.55, 7.909, 7.161], [5.072, 1.904, 9.875], [6.599, 3.22, 7.708], [0.977, 0.293, 7.622], [2.572, 4.368, 7.841], [8.037, 1.853, 11.44], [0.054, 10.402, 8.882], [0.098, 7.696, 10.467], [7.234, 8.909, 10.138], [10.41, 6.859, 5.019], [6.834, 6.449, 11.36], [3.802, 6.824, 6.196], [7.952, 2.279, 9.861], [9.294, 2.764, 6.085], [8.008, 4.851, 9.466], [5.089, 1.95, 5.813], [6.207, 7.782, 10.691], [2.823, 4.147, 9.45], [7.906, 3.385, 8.686], [1.534, 2.836, 11.355], [3.947, 0.714, 7.714], [4.7, 0.692, 12.172], [9.305, 6.053, 7.236], [0.119, 1.187, 9.84], [6.349, 5.993, 7.191], [2.451, 5.294, 11.969], [5.139, 2.134, 11.487], [7.565, 9.588, 8.684], [6.233, 4.165, 5.254], [0.654, 8.036, 11.964], [6.339, 5.727, 5.584], [6.504, 0.295, 8.459], [4.976, 0.586, 8.946], [1.353, 9.408, 12.634], [2.498, 0.951, 5.569], [7.126, 8.416, 7.666], [6.422, 2.822, 6.121], [9.533, 4.225, 5.359], [9.076, 7.161, 10.628], [5.433, 7.185, 9.418], [4.08, 3.312, 11.75], [4.346, 9.918, 9.906], [5.906, 7.376, 7.896], [1.794, 10.364, 19.653], [8.506, 0.931, 19.95], [5.076, 6.576, 17.662], [8.746, 6.992, 23.552], [5.284, 0.042, 19.401], [1.742, 8.246, 21.968], [0.009, 4.854, 20.29], [1.745, 0.272, 22.163], [3.494, 9.658, 22.452], [5.244, 8.246, 21.97], [5.231, 3.219, 19.75], [10.498, 5.842, 23.976], [3.494, 3.036, 23.923], [8.745, 5.52, 22.166], [10.495, 8.282, 23.925], [5.243, 2.996, 21.967], [6.991, 3.034, 23.922], [6.994, 8.285, 23.928], [3.496, 0.595, 23.976], [3.571, 9.769, 20.395], [3.627, 4.329, 20.387], [6.802, 4.444, 20.17], [3.495, 4.407, 22.452], [10.495, 9.657, 22.454], [7.074, 4.438, 17.136], [6.015, 0.391, 17.508], [10.495, 3.034, 23.921], [6.994, 0.595, 23.981], [1.745, 2.997, 21.967], [1.247, 6.462, 18.06], [9.535, 8.995, 16.242], [3.495, 5.845, 23.979], [3.295, 6.853, 19.594], [8.744, 8.247, 21.97], [5.247, 0.271, 22.162], [8.835, 4.565, 19.114], [4.62, 3.497, 17.726], [5.244, 5.521, 22.163], [7.363, 8.302, 17.771], [6.994, 9.657, 22.456], [1.489, 2.925, 16.098], [1.746, 6.992, 23.55], [7.721, 9.856, 16.613], [5.365, 5.782, 14.645], [5.229, 5.071, 16.545], [8.744, 0.27, 22.167], [8.765, 1.08, 15.711], [5.245, 1.742, 23.55], [6.916, 9.655, 20.321], [8.744, 1.743, 23.552], [5.244, 6.992, 23.552], [6.993, 5.846, 23.976], [1.661, 9.068, 18.159], [1.089, 4.818, 16.639], [10.423, 10.025, 20.334], [10.495, 0.595, 23.977], [1.746, 1.744, 23.55], [3.91, 1.59, 19.298], [9.072, 2.582, 19.169], [1.948, 5.377, 19.789], [6.993, 4.408, 22.452], [3.46, 8.308, 15.781], [10.496, 4.408, 22.451], [6.559, 1.661, 19.878], [8.789, 0.018, 18.296], [3.098, 5.62, 16.281], [2.864, 2.36, 17.544], [1.747, 5.522, 22.16], [4.612, 9.895, 16.286], [3.491, 8.286, 23.922], [8.744, 2.996, 21.968], [3.07, 7.458, 17.687], [0.95, 5.707, 14.75], [0.587, 0.255, 16.029], [5.278, 8.48, 11.839], [6.927, 7.151, 14.162], [9.742, 4.82, 17.359], [7.964, 2.776, 16.398], [6.115, 7.168, 19.692], [7.964, 9.255, 13.088], [1.981, 4.024, 18.359], [3.08, 6.646, 13.951], [9.685, 8.088, 18.534], [6.23, 9.615, 15.189], [3.327, 0.892, 16.2], [4.451, 9.056, 18.145], [0.83, 0.374, 12.178], [8.338, 6.462, 19.464], [8.044, 0.284, 11.693], [10.141, 5.297, 13.35]]}, "structure_after_r2SCAN": {"cell_angstrom": [10.5, 10.5, 29.0], "elements": "Si O O O O O O O O O Si Si O Si O O O O O Si O O Si Si Si O O Si O O O O O Si Si Si Si O O O Si O Si O O Si O Si O O O O O O O Si Si O O Si O Si Si O O Si O O O O O Si Hf Hf O Hf Hf O O O Hf O Hf O O O O O O O O O O O Hf Hf O O O O O O O O O O O Hf O O O Hf O Hf Hf O Hf O O Hf O Hf Hf O O Hf O O Hf O O Hf Hf O Hf O O O Hf O Hf O O Hf O Ac O Hg O Hg Ac Hg O Ac Ac O O O O O O Hg", "tags": "010010000000111110100001100110100011110101010110101010110010011000011110111212122212222222211122112221121221121212111212122211122111212111121221111111111111111111", "positions_angstrom": [[1.001, 0.464, 6.017], [0.513, 9.059, 9.682], [0.733, 9.462, 5.39], [10.414, 1.648, 5.675], [2.762, 9.282, 11.681], [9.079, 9.995, 8.354], [3.467, 5.588, 7.229], [7.79, 6.24, 5.029], [2.524, 7.428, 5.404], [0.857, 7.606, 7.342], [3.625, 1.691, 6.48], [9.263, 5.832, 5.611], [9.506, 2.352, 12.005], [4.284, 9.742, 11.407], [9.076, 4.976, 11.857], [6.622, 2.424, 12.06], [1.612, 1.228, 18.034], [1.061, 4.887, 7.578], [1.628, 9.071, 14.03], [0.24, 6.236, 7.971], [2.949, 3.075, 6.967], [9.174, 3.035, 7.708], [0.988, 7.881, 5.739], [8.287, 5.801, 10.749], [2.681, 3.934, 11.105], [4.939, 6.402, 5.08], [7.831, 2.153, 5.651], [0.354, 1.672, 11.393], [0.616, 6.421, 9.548], [4.55, 7.909, 7.161], [5.074, 1.886, 9.88], [6.599, 3.22, 7.708], [0.977, 0.293, 7.622], [2.572, 4.368, 7.841], [8.039, 1.841, 11.43], [0.066, 10.38, 8.878], [0.083, 7.693, 10.405], [7.164, 8.923, 10.138], [10.41, 6.859, 5.019], [6.896, 6.438, 11.366], [3.802, 6.824, 6.196], [7.952, 2.298, 9.872], [9.294, 2.764, 6.085], [7.999, 4.852, 9.447], [5.089, 1.95, 5.813], [6.199, 7.741, 10.687], [2.807, 4.11, 9.449], [7.906, 3.385, 8.686], [1.554, 2.735, 11.369], [3.947, 0.714, 7.714], [4.649, 0.644, 12.134], [9.305, 6.053, 7.236], [0.095, 1.12, 9.893], [6.349, 5.993, 7.191], [2.383, 5.233, 11.976], [5.122, 2.105, 11.487], [7.565, 9.588, 8.684], [6.233, 4.165, 5.254], [0.53, 7.996, 11.947], [6.339, 5.727, 5.584], [6.504, 0.295, 8.459], [4.992, 0.6, 8.919], [1.347, 9.341, 12.498], [2.498, 0.951, 5.569], [7.126, 8.416, 7.666], [6.422, 2.822, 6.121], [9.533, 4.225, 5.359], [9.026, 7.237, 10.402], [5.452, 7.121, 9.416], [4.076, 3.284, 11.75], [4.424, 9.867, 9.814], [5.906, 7.376, 7.896], [2.019, 10.527, 19.537], [8.56, 0.94, 20.036], [5.509, 6.888, 17.442], [8.879, 6.96, 23.465], [5.46, 0.085, 19.291], [1.876, 8.214, 21.881], [0.144, 4.882, 20.155], [1.879, 0.24, 22.076], [3.628, 9.627, 22.365], [5.378, 8.215, 21.883], [5.378, 3.257, 19.669], [10.631, 5.81, 23.889], [3.628, 3.004, 23.836], [8.878, 5.488, 22.079], [10.628, 8.25, 23.838], [5.377, 2.964, 21.88], [7.124, 3.002, 23.835], [7.128, 8.253, 23.84], [3.63, 0.564, 23.889], [3.748, 9.841, 20.288], [3.753, 4.288, 20.308], [6.975, 4.478, 20.088], [3.628, 4.375, 22.365], [10.628, 9.625, 22.367], [7.263, 4.731, 17.167], [6.179, 0.601, 17.338], [10.629, 3.002, 23.834], [7.127, 0.563, 23.894], [1.879, 2.965, 21.88], [1.479, 6.499, 17.982], [9.765, 9.36, 16.107], [3.629, 5.813, 23.892], [3.615, 6.753, 19.443], [8.877, 8.215, 21.883], [5.38, 0.239, 22.075], [9.0, 4.543, 18.986], [4.832, 3.62, 17.66], [5.377, 5.489, 22.076], [7.934, 9.183, 18.147], [7.128, 9.625, 22.369], [1.85, 3.019, 15.89], [1.88, 6.96, 23.463], [8.031, 10.446, 16.213], [5.544, 5.697, 14.546], [5.464, 5.238, 16.512], [8.877, 0.238, 22.08], [9.151, 1.467, 15.637], [5.379, 1.71, 23.463], [7.043, 9.741, 20.329], [8.878, 1.711, 23.465], [5.378, 6.96, 23.465], [7.127, 5.814, 23.889], [1.962, 9.096, 18.18], [1.314, 4.845, 16.557], [10.59, 10.13, 20.155], [10.629, 0.563, 23.89], [1.879, 1.712, 23.463], [4.043, 1.612, 19.166], [9.071, 2.415, 18.971], [2.143, 5.367, 19.688], [7.127, 4.376, 22.364], [3.699, 8.419, 15.698], [10.629, 4.376, 22.364], [6.673, 1.696, 19.873], [8.505, -0.287, 18.345], [3.334, 5.732, 16.273], [3.131, 2.405, 17.397], [1.881, 5.49, 22.073], [4.918, 10.007, 16.184], [3.624, 8.254, 23.835], [8.877, 2.964, 21.881], [3.344, 7.56, 17.601], [0.985, 5.989, 14.83], [1.067, 0.452, 15.592], [5.191, 8.411, 11.804], [6.919, 7.204, 14.053], [10.009, 4.639, 17.26], [8.143, 3.096, 16.299], [6.245, 7.081, 19.783], [8.107, 9.198, 12.918], [2.186, 4.014, 18.264], [3.182, 6.7, 13.915], [10.126, 8.125, 18.372], [6.584, 9.778, 15.054], [3.557, 0.926, 16.012], [4.724, 9.141, 18.024], [0.707, 0.348, 12.338], [8.435, 6.459, 18.835], [8.139, 0.262, 11.585], [10.478, 5.272, 13.226]]}, "run_times": ["melt and quench of 2 cells with the learned potential PET-MAD, 64 runs (162 atoms): 2,187 to 12,971 s each on 4 vCPUs (AMD EPYC, Intel Xeon).", "r²SCAN relaxation, 117 runs (162 atoms): 395 to 4,771 s each on 16 vCPUs (AMD EPYC, Intel Xeon).", "HSE06 single point (162 atoms): 1,364 s on 16 vCPUs (AMD EPYC)."]}